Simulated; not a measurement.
{"formula": "PrMgPt", "space_group": "P-62m", "property": "Bader charges", "method": {"name": "r²SCAN, with Bader's analysis of the density", "program": "our DFT code", "known_error": "In our tests on ten compounds of lanthanides with 4f in the core, our DFT code's charge on the lanthanide was 0.03 to 0.08 e higher than VASP's, and no other element's differed by more."}, "notes": ["Sites are numbered by element in the order of the structure's list, and are given only where an element's atoms differ by 0.05 e or more.", "A Bader charge is not an oxidation state: in a salt it's usually smaller, and in an alloy it also counts how the atoms share the space.", "Our own script averages the atoms' charges, and gives any maximum of the density on a bond between two like atoms of a non-metal or metalloid to those atoms.", "Electrons between the atoms, as in an electride, count as an atom's unless the density has a maximum there.", "The values leave out spin–orbit coupling.", "The remaining notes are on the crystal's structure and ground state.", "Pr is calculated as trivalent, with its 4f electrons held in the core, so their moment and levels are left out. Its PAW file is pslibrary's, regenerated with an added f projector that was set by agreement with VASP.", "The ground state's values with spin–orbit coupling are our DFT code's without it, plus the changes that VASP finds in r²SCAN, since our DFT code can't add it with our PAW files that hold 4f electrons in the core."], "values": {"mean_charges_e": {"Pr": 1.41, "Mg": 1.39, "Pt": -2.8}, "charges_of_unlike_sites_e": {"Pt1": -3.42, "Pt2": -2.49}, "mean_basin_volumes_Å3": {"Pr": 21.9, "Mg": 7.9, "Pt": 39.1}}, "structure": {"cell": {"a": 7.602, "c": 4.132}, "sites": [["Pr", "3f", 0.4136, 0, 0], ["Mg", "3g", 0.7626, 0, 0.5], ["Pt", "1a", 0, 0, 0], ["Pt", "2d", "1/3", "2/3", 0.5]], "relaxed_in": "r²SCAN", "starting_structure": "a measured one from the Crystallography Open Database"}, "ground_state": {"method": "r²SCAN", "program": "our DFT code", "energy_above_hull_meV_per_atom": 0, "magnetic_order_without_4f_moments": "none"}, "run_times": {"this_property": ["Our DFT code, r²SCAN single point with Bader charges (9 atoms, 588 k-points): 41 s on 4 vCPUs (AMD EPYC)."]}}